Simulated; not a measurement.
{"film": "amorphous In–Ga–Zn oxide (In:Ga:Zn = 2:1:2)", "defect": "one added H", "method": "Plane-wave PAW DFT in VASP 6.6.1, with the potentials In_d, Ga_d_GW, Zn, O and H, at 450 eV, in a periodic amorphous cell of about 72 metal atoms, made self-consistent at the one k-point (¼, ¼, ¼). Each run begins with a rough one in PBEsol, which in a charged cell gives a BRMIX warning, as it starts from neutral atoms. Every run is a single point at a structure that r²SCAN relaxed in our DFT code, in a cell that a learned potential had quenched. A defect's structure is a minimum from a search about one site. It needn't be the lowest there, nor its charge the stable one. The cell has one defect for about 100 O, and a uniform background cancels any charge. Its O are matched to the perfect film's by the least movement, which also names any vacant site, and a distance from the defect is from the nearest of that site and its H. r²SCAN and LAK are meta-GGAs, and HSE06 is a screened hybrid. A quadrupole coupling, as NMR sees it, is C_Q = eQV_zz/h, where V_zz is the largest principal value in size of the electric field gradient at the nucleus, with the atoms at rest and no spin. η is that tensor's asymmetry, from 0 to 1, and near 1 the sign of C_Q means little. Q is 2.85783 for ²H, −25.58 for ¹⁷O, 772 for ¹¹⁵In, 107 for ⁷¹Ga and 122 for ⁶⁷Zn, in mb (Pyykkö, Mol. Phys. 116, 1328, 2018), the last good to 8%. The cores are frozen, so their polarisation is left out. The atoms described are any H, any hydroxyl's O, the nearest metal to any H on metal and, where electrons are trapped, the nearby metal or pair of metals whose spheres gain most s electrons in r²SCAN. Beside an H, those must also match the metals that hold the electrons in our DFT code. If that leaves no O or no metal, the most changed one is added, which is that within 4 Å whose 1s level the defect moves most, up or down. In, Ga and Zn count as bonded to O within 2.65, 2.35 and 2.5 Å, and to H within 2.45, 2.2 and 2.25, and H to O within 1.3.", "film's_making": "The film is modelled by 7 cubic, periodic and stoichiometric cells of 161 atoms, with no surface and no hydrogen of their own. A learned potential cooled each from a melt, at 10 K/ps from 1,900 to 700 K, at no pressure. 1 more of this film's cells was dropped for beginning to crystallise. r²SCAN relaxed the cells to zero pressure, though a cube keeps a shear stress of about 1 GPa, and aged them: it put a vacancy (neutral, and +2) or a proton at each O, or a hydride beside each metal atom, relaxed, undid that and relaxed again, and kept any form that was over 0.04 eV lower with no O–O or metal–metal bond. A wider search can still find lower ones. A sputtered or ALD film isn't made so, and its structure may differ.", "known_errors": "Against PySCF's r²SCAN with all electrons in 11 small molecules, the gradients at In, Ga and Zn were on average 10 to 12% too small with the usual potentials, and 2 to 4% with semicore ones, which free the next s and p shells. With either they were about 4% too small at O, and 3% too large at H. In four cells of amorphous InGaZnO₄, semicore potentials raised In's by 10%, Ga's by 9% and Zn's by 4%. No value here is corrected for that. In five defects' cells with the usual potentials, a cutoff of 600 eV or four k-points moved an element's in r²SCAN by under 1% on average. No larger cell was tried, and no second code has repeated a film.", "lab_check": "Against seven measured couplings of Zn, Ga and O in crystalline oxides and hydroxides, r²SCAN's median miss was 20%, which misses our bar of 15%, LAK's 20% and HSE06's 18%. r²SCAN's were 20 to 26% too small at three Ga, 43% at the one Zn, and up to 17% too large at three O. With semicore potentials, which we tried afterwards, its median miss was 18%. We found none at In or H, or in a film.", "series": "Quadrupole couplings: added H atoms in amorphous In–Ga–Zn oxide (In:Ga:Zn = 2:1:2)", "cell": {"name": "cell 5, site 126", "atoms_with_no_defect": "In28 Ga14 Zn28 O91", "side_Å": 12.76, "film's_density_g/cm³": 6.03}, "charge": "−1", "hydrogen_is": "H on metal", "atoms_within_4_Å_of_the_defect_or_described_below,_by_their_numbers_in_this_cell,_xyz_in_Å": "H 161: 0.00 0.00 0.00; Ga 38: -0.28 -1.72 0.08; In 20: 0.94 1.26 0.81; O 126: -1.96 -0.43 -1.32; O 79: 0.73 -1.79 -1.61; O 127: -1.80 -1.43 1.22; O 85: 1.15 -2.05 1.32; O 151: 0.27 0.26 2.81; O 73: 2.84 0.37 0.18; O 133: 0.37 2.86 -0.35; O 118: -1.72 1.75 1.69; Zn 68: 2.56 -1.03 -1.22; In 7: -0.65 -0.59 -2.90; Zn 45: -1.75 -0.03 2.56; O 140: 0.74 1.17 -2.80; Ga 30: -3.19 -1.05 0.07; Ga 35: 1.14 -1.38 3.02; O 148: -1.03 -3.38 -0.41; Ga 31: 1.14 2.82 -2.03; O 97: 2.11 2.17 2.33; Zn 53: -3.17 0.88 -2.10", "about_this_form": ["This form came from a search for H on metal, which usually isn't the lowest at this charge: in r²SCAN a hydroxyl beside a metal–metal bond is often lower.", "The film doesn't go back once this defect is undone, so its changes include a lasting rearrangement."], "nuclei": [{"nucleus": "²H of atom 161", "is": "an H on metal", "neighbours_(and_how_many_O_each_metal_has)": "Ga at 1.75 Å (4 O), In at 1.77 Å (4 O); nearest O at 2.40 and 2.52 Å", "C_Q_MHz": {"r²SCAN": 0.085, "LAK": 0.087, "HSE06": 0.087}, "η": {"r²SCAN": 0.14, "LAK": 0.14, "HSE06": 0.14}}, {"nucleus": "¹⁷O of atom 126", "is": "the most changed O within 4 Å", "neighbours_(and_how_many_O_each_metal_has)": "Zn at 1.95 Å (5 O), Ga at 1.95 Å (5 O), In at 2.06 Å (6 O)", "from_the_defect_Å": 2.4, "in_the_perfect_film": "Ga at 1.86 Å (5 O), In at 2.13 Å (5 O), In at 2.17 Å (6 O)", "moved_from_there_Å": 1.73, "in_the_perfect_film_in_r²SCAN": {"C_Q_MHz": 5.27, "η": 0.56}, "C_Q_MHz": {"r²SCAN": 5.1, "LAK": 4.77, "HSE06": 5.3}, "η": {"r²SCAN": 0.42, "LAK": 0.41, "HSE06": 0.45}}, {"nucleus": "⁷¹Ga of atom 38", "is": "the nearest metal to an H on metal", "neighbours": "O at 1.89, 1.92, 1.92 and 1.98 Å; H at 1.75 Å; nearest metal Ga at 2.98 Å", "from_the_defect_Å": 1.75, "in_the_perfect_film": "O at 1.85, 1.86, 1.87, 1.98 and 2.17 Å; nearest metal In at 3.08 Å", "moved_from_there_Å": 0.12, "in_the_perfect_film_in_r²SCAN": {"C_Q_MHz": -17.7, "η": 0.73}, "C_Q_MHz": {"r²SCAN": 16.8, "LAK": 17.1, "HSE06": 17.3}, "η": {"r²SCAN": 0.14, "LAK": 0.12, "HSE06": 0.19}}], "other_atoms_within_4_Å": {"columns": "the atom (and its neighbours), its distance from the defect in Å, C_Q in MHz in the perfect film in r²SCAN, the same here in r²SCAN, LAK and HSE06, and η here in r²SCAN", "rows": ["In 20 (4 O and 1 H, was 5 O) 1.77 225 309 305 321 0.76", "O 79 (In2GaZn) 2.52 -1.96 1.92 1.83 1.96 0.31", "O 127 (Ga2Zn) 2.60 -4.53 4.34 4.02 4.52 0.72", "O 85 (InGa2) 2.69 5.03 5.20 4.86 5.42 0.46", "O 151 (InGa2Zn) 2.84 1.27 2.02 1.84 2.10 0.55", "O 73 (InZn3) 2.87 -1.38 -0.91 -0.91 -0.92 0.69", "O 133 (InGaZn) 2.91 5.57 5.61 5.11 5.88 0.09", "O 118 (GaZn2) 2.98 2.19 2.63 2.42 2.74 0.39", "Zn 68 (4 O) 3.02 16.1 15.2 15.4 15.6 0.71", "In 7 (6 O) 3.02 -200 -199 -197 -208 0.40", "Zn 45 (4 O) 3.10 20.5 20.9 21.3 21.4 0.49", "O 140 (In2Ga) 3.12 4.86 5.23 4.85 5.50 0.54", "Ga 30 (5 O, was 4 O) 3.36 19.0 13.0 13.2 13.5 0.57", "Ga 35 (4 O) 3.52 -14.7 -13.2 -13.3 -13.7 0.54", "O 148 (InGa2) 3.56 5.43 5.48 5.20 5.63 0.17", "Ga 31 (4 O) 3.65 -5.8 -4.7 -4.8 -4.9 0.62", "O 97 (In2Ga) 3.82 4.85 5.02 4.64 5.27 0.23", "Zn 53 (5 O, was 4 O) 3.91 -15.7 -26.8 -27.2 -28.2 0.85"]}, "run_times": ["r²SCAN ground state, with core levels and field gradients, in VASP, 2 runs (161 to 162 atoms): 564 to 610 s each on 16 vCPUs (AMD EPYC, Intel Xeon).", "LAK ground state, with core levels and field gradients, in VASP (162 atoms): 475 s on 16 vCPUs (Intel Xeon).", "HSE06 ground state, with core levels and field gradients, in VASP (162 atoms): 3,815 s on 16 vCPUs (AMD EPYC)."]}